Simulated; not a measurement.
{"formula": "C14H18O2", "space_group": "P-1", "property": "refractive index and optical absorption", "method": {"name": "r²SCAN+rVV10 by independent particles, moved to HSE06's gap, without excitons, local fields, phonons or spin–orbit coupling", "program": "dft", "known_error": "In our tests on three crystals of molecules or rare-gas atoms the refractive index was 6 to 9% too high, partly because their relaxed cells are denser than the measured ones."}, "notes": ["Local fields, which are strong in a molecule or a molecular ion, would lower the index most along its bonds, and can halve the birefringence, though they hardly changed a carbonate's.", "The onsets rest on HSE06's gap, which is too narrow in such crystals, and leave out excitons, which lower a real edge and so take back much of that error, or reverse it. In our two tests, that gap lay 0.3 and 0.4 eV above the measured edge of absorption.", "Coordinates of k are in the reciprocal axes of the conventional cell.", "The remaining notes are on the crystal's structure and ground state.", "In a crystal of molecules, the gap in r²SCAN+rVV10 was typically 35 to 45% narrower than by G₀W₀ in our tests."], "structure": {"cell": {"a": 6.433, "b": 8.248, "c": 11.695, "alpha": 101.41, "beta": 97.14, "gamma": 111.36}, "sites": [["C", "2i", 0.0053, 0.3135, 0.2222], ["C", "2i", 0.0155, 0.2473, 0.9758], ["C", "2i", 0.1204, 0.1966, 0.2548], ["C", "2i", 0.1639, 0.8409, 0.5133], ["C", "2i", 0.18, 0.8393, 0.9941], ["C", "2i", 0.17, 0.4686, 0.1818], ["C", "2i", 0.2184, 0.7952, 0.8704], ["C", "2i", 0.2177, 0.3981, 0.0603], ["C", "2i", 0.2419, 0.7927, 0.4003], ["C", "2i", 0.3475, 0.2573, 0.2933], ["C", "2i", 0.3511, 0.6582, 0.3977], ["C", "2i", 0.3944, 0.5745, 0.2775], ["C", "2i", 0.4303, 0.2802, 0.7649], ["C", "2i", 0.4996, 0.4447, 0.309], ["H", "2i", 0.0114, 0.2578, 0.4988], ["H", "2i", 0.0155, 0.0569, 0.2495], ["H", "2i", 0.0417, 0.6285, 0.6972], ["H", "2i", 0.0309, 0.2084, 0.8841], ["H", "2i", 0.088, 0.5615, 0.1709], ["H", "2i", 0.1616, 0.9746, 0.5264], ["H", "2i", 0.2518, 0.5554, 0.439], ["H", "2i", 0.2667, 0.8318, 0.5913], ["H", "2i", 0.3191, 0.9461, 0.0619], ["H", "2i", 0.279, 0.5101, 0.0189], ["H", "2i", 0.3122, 0.9193, 0.8459], ["H", "2i", 0.3283, 0.7199, 0.8664], ["H", "2i", 0.2751, 0.206, 0.6953], ["H", "2i", 0.3587, 0.3531, 0.0718], ["H", "2i", 0.3809, 0.3408, 0.8428], ["H", "2i", 0.4237, 0.1675, 0.3165], ["H", "2i", 0.5158, 0.7297, 0.4623], ["H", "2i", 0.4975, 0.8127, 0.2118], ["O", "2i", 0.2165, 0.8591, 0.3183], ["O", "2i", 0.2951, 0.4997, 0.6477]], "relaxed_in": "r²SCAN+rVV10", "starting_structure": "a measured one from the Crystallography Open Database"}, "values": {"refractive_index_at_long_wavelengths": 1.69, "electronic_permittivity": 2.85, "refractive_index_at_589_nm": 1.72, "refractive_index_at_589_nm_by_polarisation": {"at 49° from b": 1.63, "at 38° from c": 1.67, "nearly perpendicular to the bc plane": 1.84}, "birefringence_at_long_wavelengths": 0.174, "birefringence_at_589_nm": 0.202, "abbe_number": 31, "onset_of_direct_absorption_at_1_per_μm_eV": 4.04, "onset_above_band_gap_eV": 0.09, "onset_of_direct_absorption_at_10_per_μm_eV": 4.99, "direct_absorption_at_589_nm_per_μm": 0, "efficiency_of_an_ideal_solar_cell_0.5_μm_thick_by_direct_absorption_percent": 0.0}, "ground_state": {"method": "r²SCAN+rVV10", "program": "dft", "energy_above_hull_meV_per_atom": 159, "magnetic_order": "none"}, "notes_on_the_results": {"notes": ["Every transition is moved up by 0.96 eV, which makes the least direct gap 3.96 eV, as in HSE06. That is also its band gap, to within 0.02 eV.", "The transition across r²SCAN+rVV10's least direct gap, at the zone-boundary point k = (0, 0.5, −0.5), is forbidden or nearly so: its Kane energy 2|p|²/m is under 0.01 eV. The first transition at that point whose mean Kane energy is 1 eV or more lies 1.04 eV higher.", "Some polarisation reaches 1 per μm at 3.99 eV, and at 4.11 eV all of them do, a spread of 0.11 eV. The first polarisation lies at 34° from a and the last at 51° from a, 85° apart.", "Up to 11 eV, the mean ε₂, smoothed by 0.1 eV, has peaks of 0.56 at 4.6 eV, 2.5 at 5.2 eV, 1.9 at 6.5 eV and 1.4 at 8.3 eV.", "The remaining notes are on the crystal's structure and ground state.", "Its volume ends 9% smaller than in the measured structure from which it began. The calculation leaves out thermal and zero-point expansion."]}, "run_times": {"this_property": ["HSE06 single point with band energies (68 atoms, 24 k-points, bands at 5 k-points): 32 s on 32 vCPUs (Intel Xeon).", "r²SCAN+rVV10 single point with independent-particle optics (68 atoms, 40 k-points, 233 bands, k·p interpolation between the k-points): 59 s on 16 vCPUs (AMD EPYC).", "r²SCAN+rVV10 single point with independent-particle optics (68 atoms, 40 k-points, 1 k-point for the optics, 91 empty bands): 34 s on 16 vCPUs (AMD EPYC).", "Together these used 42 vCPU-minutes."]}}